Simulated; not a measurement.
{"formula": "TiAl", "space_group": "P4/mmm", "property": "cell", "units": {"volume": "Å³ per atom", "a": "Å", "c": "Å"}, "notes": ["A calculated cell leaves out zero-point and thermal expansion, unless its method names them.", "The starting structure is a calculated one from the Materials Project, with 2 atoms in the primitive cell.", "Each ground state has the lowest of a few collinear magnetic orders, which needn't be the real crystal's.", "A method without structure_from relaxed the crystal itself. Its time sums all of its runs on this crystal, with any search of magnetic orders. A method with structure_from starts from that ground state, whose runs its time leaves out, and so does one with relaxed_again_from, which then relaxes the crystal by its own method. Runs on elements and free atoms, which many crystals share, are mostly left out too. Machines differ, so like runs' times can differ severalfold. K-points are counted before symmetry."], "calculated": {"the local density approximation": [{"method": "LDA", "program": "our DFT code", "values": {"volume": 15.3, "a": 2.766, "c": 4.001}, "magnetic_order": "none", "vCPU_hours": 0.08, "longest_run": "Our DFT code, LDA relaxation (2 atoms, 2,916 k-points, 5 steps): 13 s on 4 vCPUs (Intel Xeon)"}], "GGAs": [{"method": "AM05", "program": "VASP 6.6.1", "values": {"volume": 15.77, "a": 2.797, "c": 4.032}, "magnetic_order": "none"}, {"method": "BLYP", "program": "our DFT code", "values": {"volume": 16.68, "a": 2.845, "c": 4.123}, "magnetic_order": "none", "vCPU_hours": 0.23, "longest_run": "Our DFT code, BLYP relaxation (2 atoms, 2,700 k-points, spin-polarised, 5 steps): 57 s on 4 vCPUs (Intel Xeon)"}, {"method": "PBE", "program": "our DFT code", "values": {"volume": 16.23, "a": 2.824, "c": 4.072}, "magnetic_order": "none", "vCPU_hours": 0.12, "longest_run": "Our DFT code, PBE relaxation (2 atoms, 2,700 k-points, spin-polarised, 5 steps): 26 s on 4 vCPUs (AMD EPYC)"}, {"method": "PBEsol", "program": "our DFT code", "values": {"volume": 15.78, "a": 2.796, "c": 4.036}, "magnetic_order": "none", "vCPU_hours": 0.12, "longest_run": "Our DFT code, PBEsol single point (4 atoms, 864 k-points, spin-polarised, light settings): 22 s on 4 vCPUs (Intel Xeon)"}, {"method": "revPBE", "program": "our DFT code", "values": {"volume": 16.53, "a": 2.841, "c": 4.096}, "magnetic_order": "none", "vCPU_hours": 0.15, "longest_run": "Our DFT code, revPBE relaxation (2 atoms, 2,700 k-points, spin-polarised, 6 steps): 29 s on 4 vCPUs (AMD EPYC)"}, {"method": "RPBE", "program": "our DFT code", "values": {"volume": 16.63, "a": 2.846, "c": 4.104}, "magnetic_order": "none", "vCPU_hours": 0.2, "longest_run": "Our DFT code, RPBE relaxation (2 atoms, 2,700 k-points, spin-polarised, 5 steps): 62 s on 4 vCPUs (Intel Xeon)"}, {"method": "PBEsol, at 300 K with vibrations, on the crystal relaxed again in that", "program": "Our DFT code; the learned potential PET-OMAD; the learned potential PET-MAD; the learned potential PET-OMat", "relaxed_again_from": "r²SCAN", "calculation": "quasi-harmonic phonons", "notes": ["Learned potentials only chose its wavevectors and screened its stability."], "values": {"volume": 15.94}, "details": {"volume": "and 15.77 without them"}, "vCPU_hours": 0.7, "longest_run": "Our DFT code, PBEsol single point (8 atoms, 270 k-points): 23 s on 4 vCPUs (Intel Xeon)"}], "GGAs with dispersion forces": [{"method": "BEEF-vdW", "program": "VASP 6.6.1", "values": {"volume": 16.18, "a": 2.819, "c": 4.071}, "magnetic_order": "none"}, {"method": "optB86b-vdW", "program": "VASP 6.6.1", "values": {"volume": 15.99, "a": 2.806, "c": 4.061}, "magnetic_order": "none"}, {"method": "optB88-vdW", "program": "VASP 6.6.1", "values": {"volume": 16.12, "a": 2.813, "c": 4.075}, "magnetic_order": "none"}, {"method": "PBE+D3", "program": "our DFT code", "values": {"volume": 15.54, "a": 2.783, "c": 4.012}, "magnetic_order": "none", "vCPU_hours": 0.16, "longest_run": "Our DFT code, PBE+D3 relaxation (2 atoms, 2,700 k-points, spin-polarised, 6 steps): 37 s on 4 vCPUs (Intel Xeon)"}, {"method": "rev-vdW-DF2", "program": "VASP 6.6.1", "values": {"volume": 16.0, "a": 2.807, "c": 4.061}, "magnetic_order": "none"}, {"method": "revPBE+D3", "program": "our DFT code", "values": {"volume": 15.2, "a": 2.763, "c": 3.983}, "magnetic_order": "none", "vCPU_hours": 0.2, "longest_run": "Our DFT code, revPBE+D3 relaxation (2 atoms, 2,700 k-points, spin-polarised, 6 steps): 39 s on 4 vCPUs (Intel Xeon)"}, {"method": "rVV10", "program": "VASP 6.6.1", "values": {"volume": 16.19, "a": 2.822, "c": 4.066}, "magnetic_order": "none"}, {"method": "vdW-DF-cx", "program": "VASP 6.6.1", "values": {"volume": 15.9, "a": 2.801, "c": 4.054}, "magnetic_order": "none"}, {"method": "vdW-DF2", "program": "VASP 6.6.1", "values": {"volume": 16.67, "a": 2.846, "c": 4.117}, "magnetic_order": "none"}, {"method": "vdW-DF3-opt2", "program": "VASP 6.6.1", "values": {"volume": 15.93, "a": 2.803, "c": 4.055}, "magnetic_order": "none"}], "meta-GGAs": [{"method": "LAK", "program": "VASP 6.6.1", "values": {"volume": 16.5, "a": 2.825, "c": 4.134}, "magnetic_order": "antiferromagnetic"}, {"method": "MS2", "program": "VASP 6.6.1", "notes": ["In our tests on magnetic metals, MS2's runs in VASP on one structure settled in states up to 0.17 eV per atom apart."], "values": {"volume": 16.07, "a": 2.807, "c": 4.079}, "magnetic_order": "antiferromagnetic, undecided"}, {"method": "OFR2", "program": "VASP 6.6.1", "values": {"volume": 15.86, "a": 2.801, "c": 4.045}, "magnetic_order": "none"}, {"method": "revTPSS", "program": "VASP 6.6.1", "values": {"volume": 15.89, "a": 2.803, "c": 4.046}, "magnetic_order": "none"}, {"method": "r²SCAN", "program": "our DFT code", "values": {"volume": 16.09, "a": 2.81, "c": 4.075}, "magnetic_order": "antiferromagnetic, undecided", "vCPU_hours": 0.77, "longest_run": "Our DFT code, r²SCAN relaxation (4 atoms, 3,200 k-points, spin-polarised, 5 steps): 82 s on 16 vCPUs (Intel Xeon)"}, {"method": "r²SCAN", "program": "VASP 6.6.1", "values": {"volume": 16.09, "a": 2.81, "c": 4.076}, "magnetic_order": "antiferromagnetic, undecided"}, {"method": "r²SCAN+D3", "program": "our DFT code", "values": {"volume": 15.75, "a": 2.794, "c": 4.036}, "magnetic_order": "none", "vCPU_hours": 0.6, "longest_run": "Our DFT code, r²SCAN+D3 relaxation (2 atoms, 2,700 k-points, spin-polarised, 7 steps): 2.4 min on 4 vCPUs (Intel Xeon)"}, {"method": "r²SCAN+D4", "program": "our DFT code", "values": {"volume": 15.96, "a": 2.804, "c": 4.06}, "magnetic_order": "antiferromagnetic, undecided", "vCPU_hours": 0.65, "longest_run": "Our DFT code, r²SCAN+D4 relaxation (2 atoms, 2,700 k-points, spin-polarised, 5 steps): 2.3 min on 4 vCPUs (Intel Xeon)"}, {"method": "r²SCAN+rVV10", "program": "our DFT code", "values": {"volume": 15.99, "a": 2.805, "c": 4.065}, "magnetic_order": "antiferromagnetic, undecided", "vCPU_hours": 0.92, "longest_run": "Our DFT code, r²SCAN+rVV10 relaxation (4 atoms, 3,200 k-points, spin-polarised, 5 steps): 97 s on 16 vCPUs (Intel Xeon)"}, {"method": "SCAN", "program": "VASP 6.6.1", "values": {"volume": 16.14, "a": 2.802, "c": 4.112}, "magnetic_order": "antiferromagnetic"}], "hybrid functionals": [{"method": "B3LYP", "program": "our DFT code", "values": {"volume": 16.54, "a": 2.827, "c": 4.139}, "magnetic_order": "antiferromagnetic, undecided", "vCPU_hours": 9.1, "longest_run": "Our DFT code, B3LYP single point (4 atoms, 864 k-points, spin-polarised): 16 min on 16 vCPUs (Intel Xeon)"}, {"method": "HSE06", "program": "our DFT code", "values": {"volume": 16.29, "a": 2.813, "c": 4.115}, "magnetic_order": "antiferromagnetic, undecided", "vCPU_hours": 5.7, "longest_run": "Our DFT code, HSE06 relaxation (4 atoms, 864 k-points, spin-polarised, 4 steps): 9.0 min on 16 vCPUs (AMD EPYC)"}, {"method": "HSE06+D3", "program": "our DFT code", "values": {"volume": 15.36, "a": 2.758, "c": 4.039}, "magnetic_order": "antiferromagnetic, undecided", "vCPU_hours": 6.7, "longest_run": "Our DFT code, HSE06+D3 relaxation (4 atoms, 864 k-points, spin-polarised, 5 steps): 8.9 min on 16 vCPUs (AMD EPYC)"}, {"method": "HSEsol", "program": "our DFT code", "values": {"volume": 15.9, "a": 2.79, "c": 4.087}, "magnetic_order": "antiferromagnetic, undecided", "vCPU_hours": 5.7, "longest_run": "Our DFT code, HSEsol relaxation (4 atoms, 864 k-points, spin-polarised, 4 steps): 8.2 min on 16 vCPUs (AMD EPYC)"}, {"method": "PBE0", "program": "our DFT code", "values": {"volume": 16.26, "a": 2.812, "c": 4.114}, "magnetic_order": "antiferromagnetic, undecided", "vCPU_hours": 5.5, "longest_run": "Our DFT code, PBE0 relaxation (4 atoms, 864 k-points, spin-polarised, 4 steps): 9.6 min on 16 vCPUs (AMD EPYC)"}, {"method": "r²SCAN0", "program": "our DFT code", "values": {"volume": 16.3, "a": 2.817, "c": 4.107}, "magnetic_order": "antiferromagnetic, undecided", "vCPU_hours": 6.7, "longest_run": "Our DFT code, r²SCAN0 relaxation (4 atoms, 864 k-points, spin-polarised, 4 steps): 12 min on 16 vCPUs (Intel Xeon)"}, {"method": "r²SCANh", "program": "our DFT code", "values": {"volume": 16.24, "a": 2.813, "c": 4.105}, "magnetic_order": "antiferromagnetic, undecided", "vCPU_hours": 4.2, "longest_run": "Our DFT code, r²SCANh relaxation (4 atoms, 864 k-points, spin-polarised, 4 steps): 8.4 min on 16 vCPUs (Intel Xeon)"}]}, "without_a_value": [{"methods": ["AFQMC on the volume, on r²SCAN in our DFT code"], "why": "Our set-up doesn't run it: As it's set up here, AFQMC walks closed shells at one k-point, so it takes only an insulator without moments, and this crystal isn't one."}]}